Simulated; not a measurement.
{"material": "amorphous SiO₂/largely crystalline HfO₂ with an oxide layer of 75% Nb and 25% B", "family": "dipole layers between amorphous silica and largely crystalline hafnia", "design": {"dopant": "Nb", "codopant": "B", "share": 25}, "added_cations_1e14_per_cm2": {"B": 1.81, "Nb": 5.44}, "method": "Learned potentials made this structure. NEP89 quenched the two films, and PET-MAD relaxed them, and then, with every mass set to 25 u, melted the middle of the stack at 5000 K, held it at 3200 K for 4.5 ps, cooled it to 1400 K in 9 ps and then to 100 K, and relaxed it. r²SCAN at 500 eV (PAW, Γ point, dipole correction) then relaxed it for up to 12 steps, towards 0.12 eV/Å. Atoms tagged 0 stayed where the potentials put them, and those tagged 2 moved as one body. The undoped stacks' and crystalline oxides' values were calculated beforehand in the DFT code, with the same PAW files. A threshold shift is the vacuum step of a blank, which is the same stack with a layer of HfO₂, less this stack's.", "check_against_measurements": "This method missed its check: for six elements, differences between mean shifts were 0.32 V off, where 0.25 was allowed and predicting no change gives 0.44. That supports a large change's direction, and not its size. The other quantities are unchecked. No measured shift was compared for B. No measured shift was compared for Nb.", "limits": "There is no silicon channel, gate metal or fixed charge, and the layer was put at the interface by hand. The potentials have no explicit long-range electrostatics. PET-MAD's energies favour large dipoles more than r²SCAN's do, so it probably exaggerates differences between layers. The slab's free faces can set its gap. The melt's height is fixed by an assumed volume for each oxide, which the added thickness mostly repeats.", "note": "This is one small glass. Its step scatters from glass to glass by 0.6 to 1.2 V, depending on the layer, so only the mean of many is a prediction. A state's shares are as the DFT code divides it among the atoms, and another division would give other shares.", "zero_of_the_shifts": "The blank only adds HfO₂ to HfO₂, which should shift nothing, yet its vacuum step lies 0.26 ± 0.05 V from that of the stack with no layer, for an unknown cause. So the zero of these shifts is unsure by about that much, and those from the blank were mostly more negative than the measured ones. This layer's mean shift is negative from the blank and positive from the stack with no layer, so the calculation doesn't show which way it moves a threshold.", "threshold_shift_of_all_cells_V": {"mean": -0.247, "standard_error": 0.063, "cells": 122, "mean_from_the_stack_with_no_layer": 0.011}, "r2SCAN": {"vacuum_step_hafnia_less_silica_eV": -0.637, "slab_gap_eV": 3.099, "highest_filled_state_shares": {"Si": 0.0, "O": 0.96, "Hf": 0.04, "Nb": 0.0, "B": 0.0}, "lowest_empty_state_shares": {"Si": 0.0, "O": 0.32, "Hf": 0.04, "Nb": 0.63, "B": 0.01}, "threshold_shift_V": -0.759, "largest_force_left_eV_per_angstrom": 0.11, "dopants": {"B": {"effective_coordination_number": 2.95, "oxygen_bond_angstrom": 1.364, "share_of_its_oxygens_on_Si": 0.0, "share_of_its_oxygens_on_Hf": 0.6}, "Nb": {"effective_coordination_number": 4.4, "oxygen_bond_angstrom": 1.893, "share_of_its_oxygens_on_Si": 0.12, "share_of_its_oxygens_on_Hf": 0.75}}, "Si_O_Si_bridges": 46, "oxygens_on_one_Si": 4, "O_O_bonds": 0}, "structure_from_the_learned_potentials": {"cell_angstrom": [10.5, 10.5, 30.0], "elements": "Si O O Si O O O O O O O O O O Si O O O O Si O Si O Si O O O Si O O Si O Si Si O O O O O Si O O Si Si Si Si Si O O O O O O Si Si O O O Si Si Si Si O O O O O O Si Si O O O O Hf O O Hf Hf O O Hf O O O O O Hf Hf O O Hf Hf O O Hf O O O O O Hf O O O Hf Hf Hf O O Hf O O O Hf O O O O O O O O Hf O Hf Hf Hf Hf O O O O O O O O Hf Hf Hf Hf O O O Nb O O Nb O O Nb O Nb O Nb O B O O O O Nb O O O O B O O O", "tags": "10011111001101001000000010101101100110010001010000011001001111001111100122122122222111111222112121112121222112121222112211221121211122121222111111111111111111111111111111", "positions_angstrom": [[5.364, 5.198, 10.13], [6.033, 1.217, 6.535], [3.886, 8.082, 8.851], [3.152, 4.284, 12.096], [1.378, 0.998, 12.198], [0.208, 6.613, 11.939], [10.288, 0.487, 10.014], [6.698, 4.392, 10.585], [4.447, 2.524, 8.261], [1.002, 2.716, 5.498], [3.398, 2.75, 12.644], [7.554, 2.138, 11.327], [8.086, 0.843, 8.221], [1.408, 7.854, 9.924], [3.244, 1.565, 8.791], [6.092, 9.52, 8.067], [1.517, 4.336, 11.899], [9.304, 9.105, 8.27], [6.905, 5.936, 6.263], [1.547, 9.244, 6.102], [5.449, 5.414, 8.514], [9.769, 4.477, 8.73], [0.288, 3.91, 7.63], [2.596, 6.413, 6.225], [6.558, 0.088, 12.622], [10.462, 9.365, 5.823], [7.977, 10.1, 10.494], [6.982, 0.121, 7.237], [3.608, 5.309, 13.255], [3.983, 4.5, 10.689], [2.14, 1.703, 6.113], [9.16, 4.44, 11.739], [6.12, 6.886, 12.441], [4.805, 9.402, 9.038], [7.857, 9.764, 6.169], [8.876, 3.338, 9.444], [5.32, 8.299, 12.889], [8.753, 5.523, 8.04], [1.642, 5.239, 5.627], [2.927, 1.38, 11.918], [5.622, 3.816, 6.362], [9.032, 7.354, 6.206], [8.516, 5.862, 6.476], [7.823, 0.614, 11.766], [4.952, 2.414, 6.711], [0.076, 0.238, 11.633], [9.152, 8.893, 6.634], [4.192, 6.049, 6.205], [2.104, 0.169, 5.561], [2.278, 7.878, 5.52], [9.487, 4.816, 5.615], [2.933, 1.759, 10.34], [0.233, 9.162, 11.879], [5.515, 5.344, 6.878], [2.284, 7.912, 8.602], [5.296, 9.513, 10.554], [2.138, 6.531, 7.78], [2.01, 1.713, 7.749], [8.966, 10.388, 9.227], [1.09, 7.879, 11.487], [0.168, 5.091, 11.415], [8.051, 3.57, 10.817], [3.814, 0.082, 8.629], [1.738, 9.137, 7.705], [0.217, 5.175, 9.815], [2.518, 7.931, 12.249], [5.446, 6.572, 10.998], [3.9, 0.156, 12.403], [5.242, 9.766, 12.13], [0.465, 4.179, 6.04], [3.65, 2.209, 5.763], [2.47, 7.554, 17.506], [7.281, 10.154, 24.436], [2.034, 3.143, 24.453], [6.774, 8.321, 20.271], [2.034, 10.147, 24.441], [4.477, 6.64, 24.502], [10.037, 8.472, 20.374], [5.906, 3.143, 22.962], [9.721, 3.146, 24.499], [7.281, 3.15, 24.429], [0.661, 10.148, 22.969], [9.723, 6.65, 24.493], [0.344, 5.502, 16.95], [6.097, 5.802, 13.69], [8.502, 7.109, 20.442], [7.26, 4.887, 18.931], [8.354, 4.934, 20.621], [1.262, 6.222, 18.964], [2.033, 6.65, 24.452], [4.477, 3.138, 24.497], [0.663, 3.149, 22.978], [4.673, 5.055, 15.097], [1.364, 0.469, 17.133], [10.046, 4.897, 22.684], [5.082, 5.231, 19.387], [2.07, 8.395, 22.489], [0.292, 10.302, 20.882], [0.343, 8.182, 18.541], [6.428, 1.222, 18.679], [7.318, 8.397, 22.484], [8.729, 5.276, 17.562], [10.044, 8.399, 22.678], [0.75, 6.849, 20.782], [2.073, 4.9, 22.496], [8.576, 8.398, 24.066], [3.325, 1.39, 24.074], [5.297, 1.453, 20.236], [5.74, 3.315, 20.825], [7.319, 4.905, 22.48], [9.17, 1.071, 20.607], [4.476, 10.14, 24.5], [7.902, 3.588, 13.762], [9.722, 10.148, 24.492], [8.572, 1.398, 24.063], [7.316, 1.398, 22.478], [9.95, 5.144, 19.233], [6.03, 6.414, 20.879], [10.045, 1.401, 22.679], [4.79, 1.391, 22.678], [7.084, 9.118, 18.278], [5.175, 7.508, 18.965], [4.795, 4.894, 22.687], [3.325, 8.39, 24.075], [4.425, 1.209, 16.672], [1.151, 9.076, 16.784], [8.573, 4.897, 24.066], [6.211, 0.215, 17.013], [5.907, 10.144, 22.967], [9.004, 3.085, 20.852], [2.372, 9.118, 15.102], [10.051, 9.0, 15.69], [2.069, 1.402, 22.49], [4.793, 8.391, 22.684], [4.519, 3.379, 18.509], [7.283, 6.649, 24.445], [8.366, 9.714, 20.435], [0.664, 6.648, 22.975], [5.912, 6.644, 22.972], [3.328, 4.891, 24.08], [0.109, 2.048, 17.304], [5.775, 10.069, 20.855], [3.105, 5.602, 19.37], [9.594, 1.214, 18.74], [7.527, 3.072, 15.466], [8.71, 7.401, 14.567], [4.928, 9.143, 16.746], [8.343, 5.663, 13.809], [0.488, 2.92, 15.443], [7.834, 5.215, 15.677], [2.849, 7.663, 14.113], [2.846, 4.397, 15.652], [1.005, 4.689, 15.392], [8.84, 3.259, 16.96], [3.367, 2.121, 17.9], [7.719, 8.966, 16.074], [8.856, 8.449, 15.382], [1.543, 6.602, 14.665], [3.517, 1.063, 19.409], [4.288, 7.074, 15.249], [5.056, 5.684, 17.172], [4.347, 7.51, 17.299], [5.729, 3.446, 15.573], [9.268, 0.655, 12.511], [7.375, 1.212, 15.724], [1.644, 3.02, 18.014], [7.725, 8.38, 17.341], [8.338, 7.219, 17.552], [10.125, 5.099, 14.062], [7.739, 6.799, 12.29]]}, "structure_after_r2SCAN": {"cell_angstrom": [10.5, 10.5, 30.0], "elements": "Si O O Si O O O O O O O O O O Si O O O O Si O Si O Si O O O Si O O Si O Si Si O O O O O Si O O Si Si Si Si Si O O O O O O Si Si O O O Si Si Si Si O O O O O O Si Si O O O O Hf O O Hf Hf O O Hf O O O O O Hf Hf O O Hf Hf O O Hf O O O O O Hf O O O Hf Hf Hf O O Hf O O O Hf O O O O O O O O Hf O Hf Hf Hf Hf O O O O O O O O Hf Hf Hf Hf O O O Nb O O Nb O O Nb O Nb O Nb O B O O O O Nb O O O O B O O O", "tags": "10011111001101001000000010101101100110010001010000011001001111001111100122122122222111111222112121112121222112121222112211221121211122121222111111111111111111111111111111", "positions_angstrom": [[5.358, 5.218, 10.151], [6.033, 1.217, 6.535], [3.886, 8.082, 8.851], [3.102, 4.267, 12.122], [1.354, 0.93, 12.187], [0.218, 6.593, 11.952], [10.272, 0.524, 9.989], [6.722, 4.464, 10.594], [4.447, 2.524, 8.261], [1.002, 2.716, 5.498], [3.341, 2.731, 12.645], [7.507, 2.185, 11.328], [8.086, 0.843, 8.221], [1.501, 7.851, 9.987], [3.244, 1.565, 8.791], [6.092, 9.52, 8.067], [1.484, 4.304, 11.854], [9.304, 9.105, 8.27], [6.905, 5.936, 6.263], [1.547, 9.244, 6.102], [5.449, 5.414, 8.514], [9.769, 4.477, 8.73], [0.288, 3.91, 7.63], [2.596, 6.413, 6.225], [6.535, 0.153, 12.61], [10.462, 9.365, 5.823], [7.964, 10.133, 10.49], [6.982, 0.121, 7.237], [3.465, 5.248, 13.33], [3.995, 4.504, 10.742], [2.14, 1.703, 6.113], [9.204, 4.347, 11.748], [5.969, 6.977, 12.495], [4.805, 9.402, 9.038], [7.857, 9.764, 6.169], [8.854, 3.342, 9.421], [5.26, 8.409, 12.887], [8.753, 5.523, 8.04], [1.642, 5.239, 5.627], [2.88, 1.382, 11.904], [5.622, 3.816, 6.362], [9.032, 7.354, 6.206], [8.516, 5.862, 6.476], [7.799, 0.664, 11.751], [4.952, 2.414, 6.711], [0.024, 0.239, 11.604], [9.152, 8.893, 6.634], [4.192, 6.049, 6.205], [2.104, 0.169, 5.561], [2.278, 7.878, 5.52], [9.487, 4.816, 5.615], [2.897, 1.761, 10.329], [0.07, 9.145, 11.781], [5.515, 5.344, 6.878], [2.284, 7.912, 8.602], [5.295, 9.56, 10.546], [2.138, 6.531, 7.78], [2.01, 1.713, 7.749], [8.959, 10.394, 9.223], [1.042, 7.902, 11.519], [0.14, 5.078, 11.407], [8.059, 3.599, 10.815], [3.814, 0.082, 8.629], [1.738, 9.137, 7.705], [0.188, 5.211, 9.807], [2.351, 8.126, 12.454], [5.39, 6.598, 11.028], [3.869, 0.185, 12.401], [5.222, 9.837, 12.117], [0.465, 4.179, 6.04], [3.65, 2.209, 5.763], [2.073, 7.9, 17.69], [6.822, 10.518, 24.641], [1.574, 3.507, 24.659], [6.33, 8.678, 20.486], [1.574, 10.512, 24.646], [4.017, 7.004, 24.708], [9.604, 8.819, 20.592], [5.446, 3.508, 23.167], [9.261, 3.511, 24.705], [6.821, 3.515, 24.635], [0.201, 10.513, 23.175], [9.263, 7.015, 24.698], [-0.037, 5.849, 17.164], [5.856, 6.034, 13.837], [8.059, 7.462, 20.657], [6.841, 5.229, 19.148], [7.928, 5.289, 20.853], [0.857, 6.58, 19.169], [1.573, 7.015, 24.657], [4.017, 3.502, 24.702], [0.203, 3.514, 23.184], [4.336, 5.343, 15.198], [1.07, 0.879, 17.415], [9.586, 5.262, 22.889], [4.668, 5.476, 19.623], [1.61, 8.76, 22.695], [-0.149, 10.654, 21.083], [-0.058, 8.549, 18.76], [6.013, 1.541, 18.897], [6.858, 8.762, 22.69], [8.328, 5.606, 17.802], [9.584, 8.764, 22.883], [0.321, 7.201, 20.983], [1.613, 5.265, 22.702], [8.116, 8.763, 24.272], [2.866, 1.755, 24.28], [4.838, 1.813, 20.414], [5.28, 3.702, 21.015], [6.86, 5.27, 22.686], [8.733, 1.411, 20.811], [4.016, 10.505, 24.705], [7.672, 3.903, 13.969], [9.263, 10.513, 24.698], [8.113, 1.762, 24.269], [6.856, 1.763, 22.683], [9.534, 5.496, 19.459], [5.564, 6.75, 21.082], [9.585, 1.766, 22.885], [4.33, 1.756, 22.884], [6.684, 9.451, 18.49], [4.787, 7.839, 19.142], [4.335, 5.259, 22.892], [2.865, 8.754, 24.281], [4.005, 1.509, 16.907], [0.789, 9.468, 17.063], [8.113, 5.262, 24.272], [5.791, 0.534, 17.226], [5.447, 10.508, 23.172], [8.569, 3.436, 21.054], [1.931, 9.534, 15.326], [9.679, 9.368, 15.992], [1.61, 1.767, 22.695], [4.333, 8.756, 22.89], [4.023, 3.596, 18.798], [6.823, 7.014, 24.651], [7.922, 10.068, 20.648], [0.204, 7.013, 23.18], [5.452, 7.009, 23.178], [2.868, 5.256, 24.285], [-0.286, 2.411, 17.548], [5.327, 10.434, 21.052], [2.706, 5.949, 19.54], [9.188, 1.537, 18.944], [7.192, 3.371, 15.651], [8.408, 7.753, 14.786], [4.573, 9.403, 16.903], [8.077, 5.971, 14.095], [0.104, 3.262, 15.684], [7.464, 5.525, 15.903], [2.464, 8.086, 14.361], [2.493, 4.735, 15.808], [0.662, 5.017, 15.619], [8.442, 3.591, 17.193], [2.866, 2.327, 18.14], [7.343, 9.294, 16.28], [8.505, 8.794, 15.63], [1.227, 6.92, 14.836], [3.066, 1.27, 19.636], [3.923, 7.38, 15.345], [4.638, 5.969, 17.336], [3.97, 7.777, 17.498], [5.396, 3.758, 15.728], [9.244, 0.708, 12.491], [6.978, 1.528, 15.945], [1.21, 3.385, 18.292], [7.322, 8.713, 17.55], [7.92, 7.54, 17.762], [9.851, 5.405, 14.219], [7.603, 6.869, 12.431]]}, "run_times": ["melt and quench of 2 cells with the learned potential PET-MAD, 64 runs (170 atoms): 2,084 to 5,626 s each on 4 vCPUs (AMD EPYC, Intel Xeon).", "r²SCAN relaxation, 126 runs (170 atoms): 123 to 1,141 s each on 16 vCPUs (AMD EPYC, Intel Xeon).", "HSE06 single point, 4 runs (170 atoms): 560 to 1,243 s each on 16 vCPUs (Intel Xeon)."]}